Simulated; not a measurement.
{"formula": "TiVO4", "space_group": "I4_1md", "property": "infrared spectrum", "method": {"name": "r²SCAN+U (U = 1.4 eV on Ti and 1 eV on V), from the harmonic vibrations at Γ and the Born charges, with those charges from Berry phases, and with the electronic permittivity in HSE06", "program": "dft", "known_error": "In our tests of r²SCAN on 200 measured infrared and Raman lines of 41 crystals, half of the frequencies were within 1.6% and nine in ten within 7%, soft ones worst, but no intensity was compared with a measurement; none of those tests was on a magnet."}, "notes": ["In our tests HSE06's electronic permittivity was 5% below the measured one in MnO, and 7 to 25% below PBEsol+U's in four oxides.", "By symmetry, the optical modes are 6B1 + 2B2, seen in Raman spectra alone; 5A1 + 9E, seen in both Raman and infrared spectra; and 2A2, seen in neither.", "Only a few kinds of bond are examined in naming a mode's motion, so it may also stretch others.", "The lines are at their harmonic, transverse frequencies, and a negative one is imaginary. Stability away from Γ wasn't calculated. Intensities are areas, averaged over directions and for a mole of the formula as it's written. A relative one has the largest as 100, and is null where symmetry forbids the line. Brackets give the direction of the field that is absorbed. Only the main shares of the kinetic energy are given.", "The remaining notes are on the crystal's structure and ground state.", "r²SCAN+U can choose the wrong magnetic order, or give one to a crystal that really has none.", "A U can give moments to a compound with one d electron that really has none, as it does the metal SrVO₃, and VO₂, whose ions really pair."], "caution": "Some of these results are doubtful; see the notes after them.", "structure": {"cell": {"a": 6.401, "c": 5.936}, "sites": [["Ti", "4a", 0, 0, 0], ["V", "4a", 0, 0, 0.4961], ["O", "8b", 0, 0.1953, 0.2466], ["O", "8b", 0, 0.2046, 0.7482]], "relaxed_in": "r²SCAN+U (U = 1.4 eV on Ti and 1 eV on V)", "starting_structure": "a calculated one from the Alexandria database"}, "values": {"infrared_active_lines": 14, "strongest_line_cm-1": null, "its_intensity_km_per_mol": null, "total_intensity_km_per_mol": 15743, "highest_polar_longitudinal_frequency_cm-1": 868, "lines": [{"frequency_cm-1": -38, "symmetry": "E (⊥ c)", "relative_intensity": 100, "raman_active": true, "kinetic_energy": "O 49%, Ti 34%, V 17%"}, {"frequency_cm-1": 132, "symmetry": "B1", "relative_intensity": null, "raman_active": true, "kinetic_energy": "Ti 48%, V 47%"}, {"frequency_cm-1": 149, "symmetry": "B2", "relative_intensity": null, "raman_active": true, "kinetic_energy": "O 100%"}, {"frequency_cm-1": 152, "symmetry": "A1 (∥ c)", "relative_intensity": 59, "raman_active": true, "kinetic_energy": "O 63%, Ti 19%, V 18%", "motion": "stretches V–O and Ti–O"}, {"frequency_cm-1": 173, "symmetry": "E (⊥ c)", "relative_intensity": 17, "raman_active": true, "kinetic_energy": "V 55%, Ti 30%"}, {"frequency_cm-1": 186, "symmetry": "E (⊥ c)", "relative_intensity": 0, "raman_active": true, "kinetic_energy": "O 96%"}, {"frequency_cm-1": 276, "symmetry": "E (⊥ c)", "relative_intensity": 0, "raman_active": true, "kinetic_energy": "Ti 52%, V 46%"}, {"frequency_cm-1": 292, "symmetry": "A2", "relative_intensity": null, "raman_active": false, "kinetic_energy": "O 100%"}, {"frequency_cm-1": 293, "symmetry": "B2", "relative_intensity": null, "raman_active": true, "kinetic_energy": "O 100%"}, {"frequency_cm-1": 386, "symmetry": "A1 (∥ c)", "relative_intensity": 3, "raman_active": true, "kinetic_energy": "O 69%, Ti 22%", "motion": "stretches V–O and Ti–O"}, {"frequency_cm-1": 395, "symmetry": "B1", "relative_intensity": null, "raman_active": true, "kinetic_energy": "O 89%", "motion": "stretches Ti–O and V–O"}, {"frequency_cm-1": 401, "symmetry": "E (⊥ c)", "relative_intensity": 9, "raman_active": true, "kinetic_energy": "Ti 37%, O 36%, V 27%"}, {"frequency_cm-1": 428, "symmetry": "B1", "relative_intensity": null, "raman_active": true, "kinetic_energy": "V 47%, Ti 41%"}, {"frequency_cm-1": 430, "symmetry": "A1 (∥ c)", "relative_intensity": 0, "raman_active": true, "kinetic_energy": "V 40%, O 32%, Ti 27%"}, {"frequency_cm-1": 442, "symmetry": "A2", "relative_intensity": null, "raman_active": false, "kinetic_energy": "O 100%"}, {"frequency_cm-1": 446, "symmetry": "B1", "relative_intensity": null, "raman_active": true, "kinetic_energy": "O 96%", "motion": "stretches V–O"}, {"frequency_cm-1": 446, "symmetry": "E (⊥ c)", "relative_intensity": 4, "raman_active": true, "kinetic_energy": "O 93%", "motion": "stretches V–O"}, {"frequency_cm-1": 460, "symmetry": "E (⊥ c)", "relative_intensity": 1, "raman_active": true, "kinetic_energy": "O 95%", "motion": "stretches Ti–O"}, {"frequency_cm-1": 490, "symmetry": "E (⊥ c)", "relative_intensity": 1, "raman_active": true, "kinetic_energy": "O 99%", "motion": "stretches V–O"}, {"frequency_cm-1": 523, "symmetry": "E (⊥ c)", "relative_intensity": 19, "raman_active": true, "kinetic_energy": "O 75%", "motion": "stretches Ti–O"}, {"frequency_cm-1": 575, "symmetry": "A1 (∥ c)", "relative_intensity": 0, "raman_active": true, "kinetic_energy": "O 99%", "motion": "stretches Ti–O"}, {"frequency_cm-1": 698, "symmetry": "A1 (∥ c)", "relative_intensity": 0, "raman_active": true, "kinetic_energy": "O 98%", "motion": "stretches Ti–O and V–O"}, {"frequency_cm-1": 703, "symmetry": "B1", "relative_intensity": null, "raman_active": true, "kinetic_energy": "O 98%", "motion": "stretches V–O and Ti–O"}, {"frequency_cm-1": 819, "symmetry": "B1", "relative_intensity": null, "raman_active": true, "kinetic_energy": "O 100%", "motion": "stretches Ti–O"}]}, "ground_state": {"method": "r²SCAN+U", "program": "dft", "energy_above_hull_meV_per_atom": 21, "magnetic_order": "ferromagnetic", "kind_of_order_is_decided_in_this_method": false}, "notes_on_the_results": {"notes": ["The mode at 38i cm⁻¹ would give the strongest line if its frequency were real.", "The Born charges, as means over directions and each element's atoms, are 6.93 for Ti, 6.55 for V and −3.37 for O. A line's dipole needn't follow from the mean Born charges, since their principal values run from 5.08 to 8.56 for V and from −5.76 to −1.40 for O.", "The remaining notes are on the crystal's structure and ground state.", "Another structure of this formula, one from Alexandria in space group C2/m, lies 16 meV per atom below the crystal.", "The magnetic order is undecided, since the lowest states are too close to rank with confidence.", "The gap depends on the order: in r²SCAN+U and on the same k-points, another state, with opposed spins and no net moment, has a gap that is 0.22 eV wider."]}, "run_times": {"this_property": ["r²SCAN+U finite-difference Γ-point phonons with their ground state, 2 runs (12 atoms, spin-polarised): 4.0 min (7×7×7 k-mesh) and 9.5 min (11×11×11 k-mesh) on 16 vCPUs (AMD EPYC).", "r²SCAN+U single point with Berry-phase polarisation, 5 runs (12 atoms, 7×7×7 k-mesh, spin-polarised): 33 to 37 s each on 4 vCPUs (AMD EPYC), summing to 2.9 min.", "r²SCAN+U single point with Berry-phase polarisation, 10 runs (12 atoms, 7×7×7 k-mesh, spin-polarised): 22 to 40 s each on 16 vCPUs (AMD EPYC), summing to 4.9 min.", "HSE06 single point (12 atoms, 4×4×4 k-mesh, spin-polarised): 55 s on 16 vCPUs (AMD EPYC).", "HSE06 DFPT permittivity and Born charges with their ground state (12 atoms, 4×4×4 k-mesh, further k-points of its own for the field's response, spin-polarised): 3.6 min on 16 vCPUs (AMD EPYC).", "Together these used 6.3 vCPU-hours."]}}